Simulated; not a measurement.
{"material": "amorphous Al₁O₁.₀₉N₀.₂₇ on InGaAs₂", "family": "amorphous insulators on silicon, germanium and other cubic channels", "design": {"channel": "InGaAs2", "host": "Al", "guest": null, "share": 0.4, "nitrogen": 0.2}, "what": "one periodic stack of amorphous Al₁O₁.₀₉N₀.₂₇ and InGaAs₂(001), with two interfaces", "formula": "Al75Ga24In24As40N23O90", "method": "A stack is periodic, with two abrupt interfaces on InGaAs₂(001), and has no native oxide, interlayer, hydrogen or fixed charge. Both of the channel's faces end in Ga and In. The insulator has just enough extra anions to take the electrons of the faces' cut bonds. The channel is an unstrained, ordered cell of eight atoms, and not a random alloy. The insulator was melted and quenched between the faces by the learned potential PET-MAD, with every mass set to 25 u, under restraints that keep the channel whole, its back bonds free of anions, the anions apart and the film unpolarised. Then r²SCAN relaxed it for up to about eight steps at one k-point, with the channel's inner planes held, and lined up the two sides by the potentials at their atoms. The insulator's edges are medians over 6 cells of the glass alone, which PET-MAD quenched and r²SCAN relaxed. They are from PBE0 with 1/ε∞ of exact exchange, in one snapshot of PET-MAD's zero-point and 300 K vibrations. The channel's edges are HSE06's at r²SCAN's lattice, with the valence edge raised as spin–orbit coupling raises r²SCAN's. The code is our DFT code, but for the channel's lattice and spin–orbit shift and the glass's ε∞, which are VASP's.", "check_against_measurements": {"summary": "This method failed its check, against internal photoemission from one group on 12 channels and photoemission from seven groups on silicon. Between channels, a change in the insulator's conduction edge over the channel's valence edge was 0.68 eV off (root mean square), where 0.5 was allowed and predicting no change gives 0.70. A change of insulator was 0.69 eV off for electrons, against 0.64, and 0.87 for holes, against 0.92. Without silica, both were about twice as far off as predicting no change. Against internal photoemission, the conduction edges of insulators other than silica lay 0.5 eV too low on silicon, on average, and 0.5 eV too high on germanium. Barriers for holes were 0.7 eV too high on average, and Al₂O₃'s and HfO₂'s on silicon 0.9 to 2.3 eV too high. Nine of the alloy channels weren't compared, SiGe among them. The channel's gap, which the barrier for electrons subtracts, is unchecked, as are the density, the permittivity and the bonds.", "properties": {}}, "caveats": ["The potential feels no long-range field, and it sets where the ions near the interface end up, and so the interface's dipole. Melting eight pairs again in r²SCAN moved their mean barriers by up to 0.7 eV, and the standard errors leave that out.", "A stack has a gap if r²SCAN gives it over 0.3 eV at its one k-point. The others are averaged in, and the mean is unsound if they are the majority.", "By our own rule, a cell is partly crystallised if its cations' strongest Bragg peak is over half a perfect crystal's. Glassy ones have 0.15 to 0.4 of it, and some lie between.", "The hybrid's gaps of these glasses can miss those of real films by about 2 eV either way. Silica's is 9.9 eV against a measured 8.9 (Afanas'ev and Stesmans, 2000)."], "against_photoemission": "This very pair wasn't compared. In the check's Al₂O₃ on InGaAs₂, the insulator's conduction edge over the channel's valence edge is 0.27 eV below one group's measured value, and the barrier for holes is 1.33 eV above what follows from that group's gap of the insulator. Nitrogen moves the valence edge, and this design may miss by another amount.", "this_stack": {"electron_barrier_ev": 2.337, "hole_barrier_ev": 3.062, "r2scan_gap_at_one_k_point_ev": 1.205}, "mean_of_all_stacks": {"electron_barrier_ev": 2.731, "hole_barrier_ev": 2.672, "percent_with_a_gap": 90.0}, "partly_crystallised": false, "strongest_bragg_peak_of_the_cations": 0.155, "mean_atom_of_the_channel_faces": {"bonds_to_insulator_anions": 1.938, "bonds_to_insulator_cations": 0.188, "bonds_along_the_face": 0.0, "share_with_under_four_bonds": 0.25}, "largest_force_left_ev_angstrom": 0.157, "quench_ps": 13.8, "structure_from_learned_potential": {"lattice_angstrom": [[11.782, 0.0, 0.0], [0.0, 11.782, 0.0], [0.0, 0.0, 33.153]], "sites_fractional": [["Ga", 0.9979, 0.918, 0.4546], ["In", 0.2874, 0.2892, 0.4364], ["Ga", 0.0227, 0.5255, 0.4327], ["In", 0.2231, 0.699, 0.4424], ["Ga", 0.541, 0.025, 0.4382], ["In", 0.7342, 0.2531, 0.4596], ["Ga", 0.5321, 0.5396, 0.4527], ["In", 0.7595, 0.7476, 0.4459], ["As", 0.1162, 0.373, 0.3968], ["As", 0.3974, 0.134, 0.3971], ["As", 0.1212, 0.8613, 0.3996], ["As", 0.3943, 0.6238, 0.4015], ["As", 0.616, 0.3811, 0.4083], ["As", 0.8927, 0.1343, 0.4091], ["As", 0.6245, 0.8731, 0.3979], ["As", 0.8778, 0.6257, 0.3955], ["Ga", 0.99, 0.244, 0.3568], ["In", 0.2521, 0.0046, 0.3562], ["Ga", 0.9983, 0.7509, 0.3533], ["In", 0.2561, 0.5043, 0.3547], ["Ga", 0.5081, 0.2597, 0.3548], ["In", 0.7633, 0.0139, 0.3591], ["Ga", 0.5001, 0.7544, 0.3556], ["In", 0.7423, 0.4913, 0.3557], ["As", 0.1151, 0.125, 0.3109], ["As", 0.385, 0.375, 0.3109], ["As", 0.1151, 0.625, 0.3109], ["As", 0.385, 0.875, 0.3109], ["As", 0.6151, 0.125, 0.3109], ["As", 0.885, 0.375, 0.3109], ["As", 0.6151, 0.625, 0.3109], ["As", 0.885, 0.875, 0.3109], ["Ga", 0.0, 0.0, 0.2665], ["In", 0.25, 0.25, 0.2665], ["Ga", 0.0, 0.5, 0.2665], ["In", 0.25, 0.75, 0.2665], ["Ga", 0.5, 0.0, 0.2665], ["In", 0.75, 0.25, 0.2665], ["Ga", 0.5, 0.5, 0.2665], ["In", 0.75, 0.75, 0.2665], ["As", 0.1151, 0.375, 0.2221], ["As", 0.385, 0.125, 0.2221], ["As", 0.1151, 0.875, 0.2221], ["As", 0.385, 0.625, 0.2221], ["As", 0.6151, 0.375, 0.2221], ["As", 0.885, 0.125, 0.2221], ["As", 0.6151, 0.875, 0.2221], ["As", 0.885, 0.625, 0.2221], ["Ga", 0.0, 0.25, 0.1777], ["In", 0.25, 0.0, 0.1777], ["Ga", 0.0, 0.75, 0.1777], ["In", 0.25, 0.5, 0.1777], ["Ga", 0.5, 0.25, 0.1777], ["In", 0.75, 0.0, 0.1777], ["Ga", 0.5, 0.75, 0.1777], ["In", 0.75, 0.5, 0.1777], ["As", 0.1151, 0.125, 0.1333], ["As", 0.385, 0.375, 0.1333], ["As", 0.1151, 0.625, 0.1333], ["As", 0.385, 0.875, 0.1333], ["As", 0.6151, 0.125, 0.1333], ["As", 0.885, 0.375, 0.1333], ["As", 0.6151, 0.625, 0.1333], ["As", 0.885, 0.875, 0.1333], ["Ga", 0.9992, 0.0105, 0.0866], ["In", 0.2403, 0.2586, 0.0865], ["Ga", 0.0011, 0.507, 0.0874], ["In", 0.2494, 0.7502, 0.0886], ["Ga", 0.4983, 0.0044, 0.0892], ["In", 0.749, 0.2523, 0.088], ["Ga", 0.5005, 0.5043, 0.0886], ["In", 0.7419, 0.761, 0.0908], ["As", 0.1197, 0.3972, 0.039], ["As", 0.3773, 0.1226, 0.0453], ["As", 0.1304, 0.8903, 0.0439], ["As", 0.4032, 0.648, 0.0434], ["As", 0.6283, 0.3952, 0.0446], ["As", 0.8819, 0.1423, 0.0375], ["As", 0.6308, 0.901, 0.0445], ["As", 0.8801, 0.6429, 0.047], ["Ga", 0.9648, 0.3063, 0.9973], ["In", 0.2825, 0.9828, 0.9915], ["Ga", 0.9752, 0.7963, 0.0101], ["In", 0.2921, 0.5102, 0.9992], ["Ga", 0.4995, 0.2616, 0.0125], ["In", 0.7764, 0.9918, 0.9893], ["Ga", 0.5283, 0.7797, 0.9975], ["In", 0.7332, 0.5536, 0.996], ["O", 0.3565, 0.9339, 0.726], ["Al", 0.9868, 0.4855, 0.7566], ["N", 0.4277, 0.2218, 0.8284], ["O", 0.3085, 0.5431, 0.7832], ["Al", 0.8479, 0.3497, 0.7064], ["O", 0.0059, 0.2533, 0.9482], ["O", 0.5391, 0.2763, 0.5305], ["Al", 0.2367, 0.7891, 0.8376], ["O", 0.2815, 0.7813, 0.4939], ["Al", 0.2143, 0.5666, 0.9083], ["Al", 0.4963, 0.1339, 0.5139], ["O", 0.291, 0.0357, 0.6157], ["Al", 0.4251, 0.8914, 0.9108], ["Al", 0.4081, 0.381, 0.6681], ["O", 0.0285, 0.9196, 0.6432], ["Al", 0.0846, 0.169, 0.5833], ["Al", 0.0349, 0.2268, 0.766], ["O", 0.3956, 0.3559, 0.9882], ["Al", 0.9903, 0.7523, 0.7746], ["Al", 0.675, 0.3144, 0.5565], ["O", 0.1717, 0.8007, 0.5847], ["O", 0.023, 0.4609, 0.814], ["Al", 0.5905, 0.8036, 0.7125], ["Al", 0.8566, 0.0063, 0.8004], ["O", 0.2061, 0.8456, 0.6625], ["Al", 0.4967, 0.6246, 0.6772], ["O", 0.0758, 0.6553, 0.651], ["O", 0.1167, 0.5445, 0.7328], ["N", 0.9647, 0.1177, 0.7975], ["O", 0.8625, 0.2729, 0.8513], ["O", 0.5068, 0.3784, 0.7691], ["Al", 0.215, 0.2517, 0.5252], ["O", 0.0274, 0.6468, 0.5576], ["O", 0.7307, 0.2294, 0.7025], ["O", 0.5771, 0.0847, 0.6588], ["O", 0.5723, 0.1718, 0.9701], ["Al", 0.5926, 0.9814, 0.7813], ["O", 0.3052, 0.9299, 0.543], ["O", 0.8755, 0.4748, 0.8929], ["O", 0.1336, 0.7196, 0.7968], ["Al", 0.407, 0.4737, 0.7494], ["N", 0.303, 0.3423, 0.4928], ["O", 0.0653, 0.3031, 0.8658], ["N", 0.4369, 0.5184, 0.6438], ["Al", 0.1867, 0.012, 0.8824], ["Al", 0.6298, 0.5787, 0.8375], ["O", 0.6651, 0.7378, 0.8281], ["Al", 0.3266, 0.8219, 0.6896], ["Al", 0.8443, 0.175, 0.6241], ["O", 0.2953, 0.7337, 0.7346], ["Al", 0.3577, 0.0458, 0.5682], ["Al", 0.8923, 0.9001, 0.6251], ["O", 0.6123, 0.871, 0.6036], ["Al", 0.0049, 0.694, 0.5089], ["Al", 0.3574, 0.3513, 0.9368], ["O", 0.5432, 0.8492, 0.7603], ["O", 0.8396, 0.9151, 0.4577], ["Al", 0.1092, 0.3151, 0.9192], ["Al", 0.3814, 0.5593, 0.5939], ["Al", 0.3989, 0.0751, 0.7277], ["O", 0.8877, 0.4388, 0.9794], ["Al", 0.9047, 0.7756, 0.9258], ["Al", 0.6899, 0.1541, 0.7462], ["Al", 0.519, 0.2342, 0.7878], ["O", 0.916, 0.648, 0.9499], ["Al", 0.5389, 0.0309, 0.9522], ["Al", 0.2699, 0.1646, 0.6434], ["O", 0.5641, 0.9438, 0.8316], ["O", 0.7109, 0.7027, 0.7224], ["Al", 0.0159, 0.9061, 0.8512], ["Al", 0.6031, 0.2558, 0.925], ["O", 0.6724, 0.4129, 0.8522], ["O", 0.6423, 0.4343, 0.5842], ["N", 0.912, 0.8524, 0.8117], ["Al", 0.7657, 0.5896, 0.7495], ["O", 0.1221, 0.4091, 0.6527], ["O", 0.434, 0.007, 0.4804], ["Al", 0.7788, 0.8284, 0.8442], ["N", 0.4688, 0.7747, 0.6803], ["N", 0.6811, 0.2578, 0.7885], ["N", 0.7919, 0.2861, 0.5198], ["O", 0.7676, 0.9836, 0.8482], ["Al", 0.4261, 0.3922, 0.5231], ["Al", 0.6336, 0.2203, 0.6579], ["O", 0.3231, 0.4968, 0.9352], ["N", 0.1688, 0.2907, 0.5747], ["O", 0.8866, 0.0553, 0.5189], ["O", 0.712, 0.2328, 0.6117], ["N", 0.4455, 0.9027, 0.9677], ["O", 0.0896, 0.0141, 0.5755], ["Al", 0.6354, 0.0257, 0.8774], ["O", 0.1596, 0.9197, 0.8368], ["N", 0.0197, 0.0481, 0.882], ["O", 0.7378, 0.0187, 0.7668], ["O", 0.3412, 0.1561, 0.5345], ["O", 0.8576, 0.7152, 0.5023], ["O", 0.9352, 0.1873, 0.5834], ["O", 0.0699, 0.188, 0.5177], ["O", 0.369, 0.4263, 0.5711], ["O", 0.6648, 0.5926, 0.8902], ["Al", 0.3425, 0.5589, 0.836], ["Al", 0.9778, 0.1678, 0.8501], ["O", 0.4831, 0.6132, 0.8358], ["Al", 0.154, 0.3852, 0.8276], ["Al", 0.0615, 0.2759, 0.6667], ["Al", 0.9526, 0.5107, 0.9388], ["O", 0.9385, 0.4783, 0.6995], ["Al", 0.6479, 0.7218, 0.9159], ["O", 0.375, 0.8054, 0.8128], ["Al", 0.2064, 0.6382, 0.7596], ["Al", 0.3905, 0.8256, 0.7609], ["O", 0.2532, 0.6549, 0.8633], ["N", 0.0838, 0.6192, 0.4698], ["O", 0.5275, 0.7927, 0.8917], ["Al", 0.9812, 0.958, 0.543], ["Al", 0.5974, 0.7144, 0.6028], ["Al", 0.0181, 0.9689, 0.9311], ["N", 0.9159, 0.891, 0.967], ["O", 0.2587, 0.4481, 0.8574], ["Al", 0.2867, 0.1834, 0.8123], ["O", 0.6846, 0.5387, 0.7903], ["O", 0.0911, 0.4725, 0.9206], ["Al", 0.3901, 0.8801, 0.5023], ["O", 0.3256, 0.158, 0.6922], ["O", 0.4765, 0.6621, 0.5774], ["O", 0.1052, 0.2352, 0.7163], ["O", 0.3028, 0.1294, 0.7634], ["O", 0.7796, 0.7868, 0.8962], ["O", 0.2422, 0.2679, 0.9275], ["N", 0.0508, 0.8608, 0.5071], ["O", 0.687, 0.8693, 0.6797], ["N", 0.5363, 0.1063, 0.7524], ["N", 0.6372, 0.0985, 0.4779], ["O", 0.5568, 0.3466, 0.6627], ["O", 0.2639, 0.1217, 0.8619], ["Al", 0.1635, 0.9286, 0.6167], ["Al", 0.5559, 0.6573, 0.5232], ["Al", 0.793, 0.7837, 0.5422], ["Al", 0.4094, 0.1658, 0.8778], ["O", 0.5076, 0.8117, 0.5224], ["O", 0.9066, 0.6162, 0.7675], ["O", 0.292, 0.8562, 0.8889], ["O", 0.1188, 0.1626, 0.6391], ["Al", 0.6566, 0.9711, 0.6426], ["O", 0.6798, 0.6982, 0.5581], ["Al", 0.1751, 0.8104, 0.9228], ["O", 0.3354, 0.3745, 0.7172], ["Al", 0.1901, 0.8399, 0.5324], ["Al", 0.2371, 0.397, 0.602], ["O", 0.5091, 0.0375, 0.5582], ["N", 0.6356, 0.6911, 0.9692], ["Al", 0.1199, 0.6597, 0.5971], ["Al", 0.7501, 0.7248, 0.6706], ["N", 0.1737, 0.9672, 0.9404], ["O", 0.1943, 0.679, 0.9437], ["O", 0.9112, 0.2648, 0.6636], ["O", 0.9337, 0.3373, 0.7538], ["Al", 0.7641, 0.0076, 0.4913], ["Al", 0.9429, 0.3988, 0.8543], ["Al", 0.7152, 0.272, 0.8415], ["Al", 0.0514, 0.795, 0.6746], ["N", 0.4782, 0.0387, 0.9005], ["Al", 0.7242, 0.4597, 0.8989], ["O", 0.6762, 0.9915, 0.9338], ["O", 0.3207, 0.3037, 0.636], ["O", 0.6598, 0.1812, 0.8804], ["Al", 0.0678, 0.5268, 0.6791], ["Al", 0.6549, 0.4039, 0.7681], ["O", 0.7133, 0.9072, 0.5268], ["O", 0.6252, 0.6635, 0.4726], ["O", 0.7424, 0.4487, 0.7273], ["O", 0.4936, 0.5678, 0.7256], ["Al", 0.2489, 0.2492, 0.7337], ["Al", 0.5208, 0.7883, 0.8367], ["Al", 0.5841, 0.9098, 0.5522], ["N", 0.0309, 0.8222, 0.8983], ["O", 0.8035, 0.0228, 0.6322], ["Al", 0.5914, 0.4756, 0.6296], ["O", 0.8897, 0.8666, 0.5732], ["O", 0.6788, 0.3757, 0.9374], ["N", 0.1766, 0.2818, 0.789], ["N", 0.644, 0.6275, 0.6465], ["O", 0.2303, 0.5589, 0.6003], ["Al", 0.9206, 0.2039, 0.5283], ["O", 0.4624, 0.2813, 0.9094], ["O", 0.8778, 0.7735, 0.653], ["N", 0.4893, 0.5239, 0.5059], ["O", 0.0258, 0.7885, 0.7257]]}, "structure_after_r2scan": {"lattice_angstrom": [[11.782, 0.0, 0.0], [0.0, 11.782, 0.0], [0.0, 0.0, 33.153]], "sites_fractional": [["Ga", 0.0004, 0.8803, 0.4577], ["In", 0.2762, 0.2726, 0.4388], ["Ga", 0.0198, 0.5117, 0.4293], ["In", 0.2221, 0.6796, 0.4415], ["Ga", 0.5402, 0.0016, 0.4374], ["In", 0.735, 0.2264, 0.4605], ["Ga", 0.5324, 0.5144, 0.4506], ["In", 0.7573, 0.727, 0.4459], ["As", 0.1165, 0.3608, 0.3951], ["As", 0.399, 0.1257, 0.3988], ["As", 0.1234, 0.8509, 0.4007], ["As", 0.3968, 0.6133, 0.4008], ["As", 0.6198, 0.3633, 0.4078], ["As", 0.8934, 0.1253, 0.4085], ["As", 0.6273, 0.8578, 0.3968], ["As", 0.8779, 0.6181, 0.3933], ["Ga", 0.9843, 0.2382, 0.3559], ["In", 0.2505, 0.0017, 0.3575], ["Ga", 0.9977, 0.749, 0.3535], ["In", 0.2536, 0.5, 0.3547], ["Ga", 0.5048, 0.2542, 0.3553], ["In", 0.76, 0.0087, 0.3595], ["Ga", 0.4965, 0.7486, 0.355], ["In", 0.738, 0.485, 0.3555], ["As", 0.1151, 0.125, 0.3109], ["As", 0.385, 0.375, 0.3109], ["As", 0.1151, 0.625, 0.3109], ["As", 0.385, 0.875, 0.3109], ["As", 0.6151, 0.125, 0.3109], ["As", 0.885, 0.375, 0.3109], ["As", 0.6151, 0.625, 0.3109], ["As", 0.885, 0.875, 0.3109], ["Ga", 0.0, 0.0, 0.2665], ["In", 0.25, 0.25, 0.2665], ["Ga", 0.0, 0.5, 0.2665], ["In", 0.25, 0.75, 0.2665], ["Ga", 0.5, 0.0, 0.2665], ["In", 0.75, 0.25, 0.2665], ["Ga", 0.5, 0.5, 0.2665], ["In", 0.75, 0.75, 0.2665], ["As", 0.1151, 0.375, 0.2221], ["As", 0.385, 0.125, 0.2221], ["As", 0.1151, 0.875, 0.2221], ["As", 0.385, 0.625, 0.2221], ["As", 0.6151, 0.375, 0.2221], ["As", 0.885, 0.125, 0.2221], ["As", 0.6151, 0.875, 0.2221], ["As", 0.885, 0.625, 0.2221], ["Ga", 0.0, 0.25, 0.1777], ["In", 0.25, 0.0, 0.1777], ["Ga", 0.0, 0.75, 0.1777], ["In", 0.25, 0.5, 0.1777], ["Ga", 0.5, 0.25, 0.1777], ["In", 0.75, 0.0, 0.1777], ["Ga", 0.5, 0.75, 0.1777], ["In", 0.75, 0.5, 0.1777], ["As", 0.1151, 0.125, 0.1333], ["As", 0.385, 0.375, 0.1333], ["As", 0.1151, 0.625, 0.1333], ["As", 0.385, 0.875, 0.1333], ["As", 0.6151, 0.125, 0.1333], ["As", 0.885, 0.375, 0.1333], ["As", 0.6151, 0.625, 0.1333], ["As", 0.885, 0.875, 0.1333], ["Ga", 0.9954, 0.009, 0.0882], ["In", 0.2425, 0.2542, 0.087], ["Ga", 0.0051, 0.4993, 0.0885], ["In", 0.2519, 0.7461, 0.0893], ["Ga", 0.4985, 0.0013, 0.0898], ["In", 0.7486, 0.2507, 0.0878], ["Ga", 0.5028, 0.4981, 0.0887], ["In", 0.7458, 0.7558, 0.0909], ["As", 0.1141, 0.3826, 0.0389], ["As", 0.3694, 0.1084, 0.0457], ["As", 0.1242, 0.8847, 0.0465], ["As", 0.3958, 0.6322, 0.0439], ["As", 0.6229, 0.3842, 0.043], ["As", 0.8727, 0.1228, 0.0386], ["As", 0.6204, 0.8856, 0.0453], ["As", 0.8809, 0.6288, 0.048], ["Ga", 0.9565, 0.2807, 0.9996], ["In", 0.2702, 0.9632, 0.9917], ["Ga", 0.9694, 0.7871, 0.0151], ["In", 0.2866, 0.489, 0.0001], ["Ga", 0.4933, 0.244, 0.013], ["In", 0.7622, 0.969, 0.9904], ["Ga", 0.5165, 0.7571, 0.9998], ["In", 0.7337, 0.5431, 0.9971], ["O", 0.3446, 0.8957, 0.7279], ["Al", 0.9704, 0.4497, 0.7592], ["N", 0.4116, 0.1757, 0.8291], ["O", 0.2931, 0.5109, 0.7856], ["Al", 0.8305, 0.3156, 0.7088], ["O", 0.991, 0.2262, 0.9499], ["O", 0.5382, 0.2427, 0.5292], ["Al", 0.2218, 0.7524, 0.8416], ["O", 0.2802, 0.7506, 0.4947], ["Al", 0.1939, 0.5407, 0.9127], ["Al", 0.498, 0.0982, 0.5139], ["O", 0.2855, 0.0012, 0.6169], ["Al", 0.4082, 0.8589, 0.9138], ["Al", 0.4053, 0.3688, 0.6758], ["O", 0.0223, 0.8791, 0.6447], ["Al", 0.0815, 0.1313, 0.5862], ["Al", 0.0169, 0.1883, 0.7685], ["O", 0.3902, 0.3372, 0.9877], ["Al", 0.9747, 0.7164, 0.777], ["Al", 0.6715, 0.2791, 0.5574], ["O", 0.1718, 0.7631, 0.5869], ["O", 0.0087, 0.4231, 0.8157], ["Al", 0.5799, 0.7699, 0.7156], ["Al", 0.8381, 0.9708, 0.8027], ["O", 0.1983, 0.8044, 0.6644], ["Al", 0.4881, 0.5872, 0.6756], ["O", 0.0675, 0.6159, 0.652], ["O", 0.0995, 0.5083, 0.7355], ["N", 0.9454, 0.0813, 0.8], ["O", 0.8457, 0.2386, 0.8529], ["O", 0.4889, 0.3462, 0.7754], ["Al", 0.2242, 0.2092, 0.5293], ["O", 0.0267, 0.6115, 0.5577], ["O", 0.7144, 0.194, 0.704], ["O", 0.568, 0.0503, 0.6576], ["O", 0.5566, 0.1438, 0.971], ["Al", 0.5741, 0.9488, 0.7836], ["O", 0.3077, 0.8946, 0.5447], ["O", 0.8602, 0.4393, 0.894], ["O", 0.1163, 0.6842, 0.7996], ["Al", 0.381, 0.4267, 0.7537], ["N", 0.2946, 0.3122, 0.4966], ["O", 0.0488, 0.2675, 0.8682], ["N", 0.4317, 0.4889, 0.6394], ["Al", 0.1635, 0.9832, 0.8845], ["Al", 0.6112, 0.547, 0.8398], ["O", 0.6468, 0.7048, 0.8306], ["Al", 0.3156, 0.7818, 0.693], ["Al", 0.8353, 0.1402, 0.6261], ["O", 0.2799, 0.6973, 0.738], ["Al", 0.3572, 0.0124, 0.57], ["Al", 0.8855, 0.8631, 0.627], ["O", 0.6098, 0.8334, 0.6038], ["Al", 0.0045, 0.6628, 0.5097], ["Al", 0.3439, 0.3245, 0.9374], ["O", 0.5293, 0.8142, 0.7634], ["O", 0.8435, 0.8925, 0.4574], ["Al", 0.0956, 0.2851, 0.9212], ["Al", 0.3777, 0.5273, 0.5905], ["Al", 0.3804, 0.0391, 0.7271], ["O", 0.8781, 0.4107, 0.9825], ["Al", 0.8835, 0.7442, 0.9297], ["Al", 0.6728, 0.1184, 0.7473], ["Al", 0.5013, 0.1968, 0.789], ["O", 0.8779, 0.6098, 0.9494], ["Al", 0.523, 0.0017, 0.9546], ["Al", 0.2582, 0.1449, 0.6395], ["O", 0.5453, 0.9112, 0.834], ["O", 0.6952, 0.6646, 0.7237], ["Al", 0.9975, 0.8679, 0.8545], ["Al", 0.5859, 0.2231, 0.9254], ["O", 0.6592, 0.3818, 0.8522], ["O", 0.6382, 0.4014, 0.5834], ["N", 0.895, 0.8168, 0.814], ["Al", 0.7506, 0.5528, 0.7517], ["O", 0.0976, 0.3684, 0.6578], ["O", 0.4358, 0.9724, 0.4789], ["Al", 0.7609, 0.7951, 0.8463], ["N", 0.4575, 0.7313, 0.6867], ["N", 0.6631, 0.2213, 0.7898], ["N", 0.7893, 0.2512, 0.5215], ["O", 0.749, 0.9499, 0.8496], ["Al", 0.4286, 0.3597, 0.5215], ["Al", 0.6216, 0.1876, 0.6581], ["O", 0.3078, 0.4703, 0.9353], ["N", 0.2075, 0.2186, 0.5841], ["O", 0.8902, 0.0241, 0.5204], ["O", 0.7034, 0.1973, 0.612], ["N", 0.4292, 0.8758, 0.9701], ["O", 0.0846, 0.9773, 0.5779], ["Al", 0.6168, 0.993, 0.8795], ["O", 0.1427, 0.8818, 0.8414], ["N", 0.9991, 0.0122, 0.8839], ["O", 0.72, 0.9832, 0.7686], ["O", 0.3462, 0.1136, 0.5318], ["O", 0.8579, 0.6876, 0.5016], ["O", 0.9316, 0.1566, 0.5869], ["O", 0.0701, 0.1697, 0.5263], ["O", 0.3747, 0.39, 0.5699], ["O", 0.6484, 0.5603, 0.8924], ["Al", 0.3253, 0.5194, 0.8391], ["Al", 0.9586, 0.1319, 0.8523], ["O", 0.464, 0.5789, 0.8393], ["Al", 0.1391, 0.3438, 0.829], ["Al", 0.0446, 0.2341, 0.6703], ["Al", 0.9349, 0.4775, 0.94], ["O", 0.9155, 0.4499, 0.7027], ["Al", 0.6326, 0.6911, 0.918], ["O", 0.3587, 0.7704, 0.8157], ["Al", 0.1885, 0.6033, 0.7623], ["Al", 0.376, 0.7898, 0.7636], ["O", 0.2308, 0.6135, 0.8655], ["N", 0.0819, 0.5998, 0.4677], ["O", 0.512, 0.7617, 0.8944], ["Al", 0.9785, 0.922, 0.5456], ["Al", 0.5956, 0.6758, 0.6012], ["Al", 0.001, 0.9367, 0.9335], ["N", 0.9009, 0.863, 0.9698], ["O", 0.25, 0.401, 0.8563], ["Al", 0.2695, 0.1424, 0.8131], ["O", 0.6596, 0.5105, 0.7911], ["O", 0.0744, 0.4434, 0.9213], ["Al", 0.3899, 0.8489, 0.5026], ["O", 0.3025, 0.1166, 0.6914], ["O", 0.474, 0.6298, 0.5745], ["O", 0.0837, 0.1873, 0.7192], ["O", 0.2857, 0.087, 0.7643], ["O", 0.7622, 0.7579, 0.8982], ["O", 0.2281, 0.2392, 0.931], ["N", 0.0519, 0.8279, 0.5096], ["O", 0.6728, 0.834, 0.6812], ["N", 0.5194, 0.0711, 0.7524], ["N", 0.6384, 0.0694, 0.4777], ["O", 0.5509, 0.3172, 0.6629], ["O", 0.2443, 0.0889, 0.8641], ["Al", 0.1604, 0.8931, 0.6194], ["Al", 0.5539, 0.6261, 0.5217], ["Al", 0.7914, 0.7506, 0.5422], ["Al", 0.3911, 0.1316, 0.8795], ["O", 0.5091, 0.7804, 0.5213], ["O", 0.8894, 0.5802, 0.771], ["O", 0.2789, 0.8107, 0.8926], ["O", 0.1038, 0.125, 0.6419], ["Al", 0.6488, 0.936, 0.6433], ["O", 0.6786, 0.6641, 0.5568], ["Al", 0.1587, 0.7802, 0.9262], ["O", 0.3144, 0.3268, 0.7227], ["Al", 0.1918, 0.8047, 0.535], ["Al", 0.2548, 0.3549, 0.6019], ["O", 0.5104, 0.0033, 0.5588], ["N", 0.6266, 0.6724, 0.9716], ["Al", 0.1167, 0.6202, 0.5983], ["Al", 0.7375, 0.6897, 0.6719], ["N", 0.158, 0.9373, 0.9411], ["O", 0.173, 0.6497, 0.9484], ["O", 0.8942, 0.229, 0.6666], ["O", 0.9187, 0.3018, 0.7553], ["Al", 0.7655, 0.98, 0.4922], ["Al", 0.9285, 0.3628, 0.8562], ["Al", 0.6986, 0.2379, 0.8428], ["Al", 0.0445, 0.7559, 0.6765], ["N", 0.4603, 0.0062, 0.9029], ["Al", 0.7089, 0.4272, 0.8998], ["O", 0.6602, 0.964, 0.9352], ["O", 0.3192, 0.2856, 0.6441], ["O", 0.6414, 0.148, 0.881], ["Al", 0.048, 0.4893, 0.6817], ["Al", 0.6366, 0.37, 0.7725], ["O", 0.7138, 0.8758, 0.5265], ["O", 0.625, 0.6361, 0.471], ["O", 0.7241, 0.4112, 0.7313], ["O", 0.4569, 0.4899, 0.7153], ["Al", 0.2291, 0.2026, 0.7339], ["Al", 0.5032, 0.7561, 0.8398], ["Al", 0.5844, 0.8756, 0.5524], ["N", 0.0122, 0.7877, 0.9026], ["O", 0.7964, 0.9867, 0.6334], ["Al", 0.5821, 0.4391, 0.6283], ["O", 0.8847, 0.8312, 0.5747], ["O", 0.664, 0.3405, 0.9372], ["N", 0.1576, 0.2388, 0.7909], ["N", 0.6358, 0.5927, 0.6462], ["O", 0.2251, 0.5149, 0.5981], ["Al", 0.9179, 0.1729, 0.5322], ["O", 0.4456, 0.2505, 0.9094], ["O", 0.8656, 0.7375, 0.6545], ["N", 0.4873, 0.4929, 0.5032], ["O", 0.0138, 0.7469, 0.7275]]}, "definitions": "The barrier for holes is the channel's valence edge less the insulator's, and that for electrons is the insulator's conduction edge less the channel's. By our own rule, the glass's valence edge passes over one filled level for every 20 anions, which in oxides usually puts it 0.2 to 0.7 eV under the highest, and with nitrogen can put it further. Its conduction edge passes over up to as many empty levels that are spread over fewer than ten atoms.", "run_times": ["r²SCAN and HSE06 on the channel's crystal in our DFT code (8 atoms): 279 s on 16 vCPUs (AMD EPYC).", "melt, quench and vibrations of the glass with PET-MAD, 6 runs (130 atoms): 1,934 to 3,005 s each on 4 vCPUs (AMD EPYC).", "r²SCAN relaxation of the glass in our DFT code, 6 runs (130 atoms): 76 to 394 s each on 16 vCPUs (AMD EPYC, Intel Xeon).", "levels of the glass in our DFT code, once with HSE06 and twice with dielectric-dependent PBE0, 6 runs (130 atoms): 138 to 437 s each on 16 vCPUs (AMD EPYC, Intel Xeon).", "melt and quench of the insulator on the channel with PET-MAD, 10 runs (276 atoms): 1,224 to 3,676 s each on 16 vCPUs (AMD EPYC).", "r²SCAN relaxation of the stack in our DFT code, 10 runs (276 atoms): 191 to 1,202 s each on 16 vCPUs (AMD EPYC, Intel Xeon)."]}